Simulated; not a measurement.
{"formula": "MgCd2Se2S", "space_group": "Cmc2_1", "property": "core-level shift in X-ray photoemission", "of": {"line": "S 2p", "reference": "2H-TaS₂, in space group 194"}, "method": {"name": "r²SCAN without spin–orbit coupling, with a core electron taken out of one atom in a supercell of 48 atoms, and the valence electrons relaxed (ΔSCF). Our own script subtracts the reference crystal's result", "program": "VASP 6.6.1, with our DFT code and pydefect 0.10.1 for a charged supercell's images", "known_error": "In our tests on 31 lines of mostly covalent crystals with a gap and no oxygen or halogen, it missed the measured shifts by 0.3 eV on average, usually too high, and by about 0.9 in diamond, AlN and ZnS, while in ionic oxides most shifts were about 1 eV too high."}, "notes": ["The hole leaves the supercell charged. The screening part includes a correction of +0.35 eV for its periodic images, with the electrons' permittivity of 5.2 to 5.3 that our DFT code gives in r²SCAN.", "Counted from the valence band's top, as the known error's measurements of such crystals are too, a shift tells as much of that top as of the atom's charge. Counted from the Fermi level, as most spectra are, the line would lie higher by up to that top's real distance from the conduction band. The top is r²SCAN's, whose error differs between kinds of state, so a small shift between two crystals with unlike tops may be the functional's.", "A positive shift is a higher binding energy than the reference's. The initial-state part is from the level's depth in the ground state, and the screening part is positive where the hole is screened less well than in the reference. Satellites, vibrations and surfaces are left out.", "The level's depth is from the crystal's own cell, and the screening part from two runs of the supercell with the same settings, with the hole and without. There the hole's atom is a species of its own, and the others may have softer PAW files.", "The reference was calculated at its measured structure.", "The remaining notes are on the crystal's structure and ground state.", "The gap in r²SCAN+rVV10 is typically 20 to 30% too narrow, by our tests."], "structure": {"cell": {"a": 12.679, "b": 7.286, "c": 6.844}, "sites": [["Mg", "4a", 0, 0.153, 0], ["Cd", "8b", 0.1608, 0.3266, 0.4818], ["Se", "8b", 0.1607, 0.327, 0.869], ["S", "4a", 0, 0.1538, 0.3571]], "relaxed_in": "r²SCAN+rVV10", "starting_structure": "a calculated one from the Alexandria database"}, "values": {"binding_energy_from_the_valence_band_top_eV": 160.54, "binding_energy_shift_eV": -0.27, "initial_state_part_eV": -1.09, "screening_part_eV": 0.82, "counted_from": "the valence band's top", "reference_counted_from": "the Fermi level"}, "ground_state": {"method": "r²SCAN+rVV10", "program": "our DFT code", "energy_above_hull_meV_per_atom": 42, "magnetic_order": "none"}, "run_times": {"this_property": ["Our DFT code, r²SCAN DFPT permittivity and Born charges with their ground state (12 atoms, 72 k-points, further k-points of its own for the field's response): 35 s on 16 vCPUs (AMD EPYC).", "pydefect, image-charge correction: 3 s on 4 vCPUs (AMD EPYC).", "Its runs, timed or not, include those on its reference."]}}